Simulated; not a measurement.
{"formula": "TbPtSb", "space_group": "F-43m", "property": "lattice thermal conductivity", "of": {"temperature_K": 600}, "method": {"name": "the phonons' Boltzmann equation with three-phonon, four-phonon and isotope scattering, and wave-like tunnelling between branches, on forces from r²SCAN", "program": "Our DFT code, phono3py 4.13 and FourPhonon 1.3, with our own scripts for the force constants", "known_error": "In our test of r²SCAN near 300 K on 44 crystals that are bonded in three dimensions, it lay typically 13% above single crystals' measured values and 50% above polycrystals', and one in ten was off by a factor of 2."}, "notes": ["The crystal is taken as perfectly ordered, and any mixing of its elements on one kind of site, as in a solid solution, would usually lower the conductivity, and greatly if their masses differ widely.", "The conductivity is a mean over directions, for the perfect lattice as it is at 0 K, whether or not that survives to this temperature.", "The force constants were fitted to the forces in 78 randomly displaced supercells, with Born charges found by perturbation theory in our DFT code with r²SCAN.", "The strongest bonds set the cubic forces' share, which says little of a loosely held atom.", "The carriers' medians are weighted by the heat that each mode carries, and that of the free path needn't be the product of the other two. These medians follow whichever modes still carry the heat, so more scattering can raise them.", "Branches are counted from the lowest at each wavevector.", "The phonons' mesh has 4,913 wavevectors, and a listed mode's share of the heat is that of all its equivalent wavevectors together. The modes nearest Γ also stand for the longer waves that the mesh misses, so their shares, and those of the lowest frequencies, depend on the mesh.", "Tunnelling between branches is in the conductivity, and is left out of the shares of the heat and of the medians.", "The 4f levels of Tb, which scatter phonons and hold heat in a real crystal, are left out.", "Wavevectors q are in the reciprocal axes of the conventional cell.", "Our tests of these vibrations against measurement had no crystal with a partly filled 4f shell in the core.", "The values leave out spin–orbit coupling.", "The remaining notes are on the crystal's structure and ground state.", "Tb is calculated as trivalent, with its 4f electrons held in the core, so their moment and levels are left out. Its PAW file is pslibrary's, regenerated with an added f projector that was set by agreement with VASP.", "The ground state's band edges weren't searched for again with spin–orbit coupling, so its gap with that may be too wide. The ground state's two gaps alone don't show whether spin–orbit coupling has inverted the bands.", "With spin–orbit coupling a gap in r²SCAN is usually too narrow, unless the bands are inverted, so it needn't be nearer the real one than the gap without.", "The ground state's values with spin–orbit coupling are our DFT code's without it, plus the changes that VASP finds in r²SCAN, since our DFT code can't add it with our PAW files that hold 4f electrons in the core."], "caution": "The crystal's structure or ground state is in some doubt; see the notes after the results.", "values": {"conductivity_W_per_m_K": 2.4, "isotopically_pure_conductivity_W_per_m_K": 2.4, "conductivity_in_100_nm_grains_W_per_m_K": 1.8, "frequency_below_which_heat_is_carried_in_100_nm_grains_cm-1": {"50%": 64, "90%": 146}, "percent_of_heat_by_the_lowest_three_branches_in_100_nm_grains": 63, "lattice_thermal_diffusivity_mm2_per_s": 1.4, "isochoric_heat_capacity_MJ_per_m3_K": 1.72, "heat_carriers": {"median_free_path_nm": 11, "median_speed_km_per_s": 1.8, "median_lifetime_ps": 5.4, "percent_of_heat_capacity_that_carries_half_the_heat": 2.4}, "frequency_below_which_heat_is_carried_cm-1": {"50%": 51, "90%": 140}, "percent_of_heat_by_frequency_cm-1": {"0 to 20": 12, "20 to 40": 26, "40 to 60": 19, "60 to 80": 10, "80 to 100": 4, "100 to 120": 10, "120 to 140": 9, "140 to 160": 8, "over 160": 2}, "percent_of_heat_by_branch": {"1": 22, "2": 19, "3": 30, "4": 6, "5": 6, "6": 7, "7 to 9": 10}, "modes_that_carry_the_most_heat": [{"branch": 3, "at": "q = (2/17, 0, 0)", "equivalent_wavevectors": 6, "frequency_cm-1": 24, "speed_km_per_s": 3.9, "lifetime_ps": 60, "percent_of_heat": 4.8}, {"branch": 3, "at": "q = (1/17, 1/17, 1/17)", "equivalent_wavevectors": 8, "frequency_cm-1": 21, "speed_km_per_s": 4.0, "lifetime_ps": 33, "percent_of_heat": 3.8}, {"branch": 3, "at": "q = (3/17, 1/17, 1/17)", "equivalent_wavevectors": 24, "frequency_cm-1": 39, "speed_km_per_s": 3.7, "lifetime_ps": 16, "percent_of_heat": 3.5}, {"branch": 1, "at": "q = (1/17, 1/17, 1/17)", "equivalent_wavevectors": 8, "frequency_cm-1": 11, "speed_km_per_s": 2.1, "lifetime_ps": 81, "percent_of_heat": 2.7}, {"branch": 2, "at": "q = (1/17, 1/17, 1/17)", "equivalent_wavevectors": 8, "frequency_cm-1": 11, "speed_km_per_s": 2.1, "lifetime_ps": 81, "percent_of_heat": 2.7}, {"branch": 1, "at": "q = (2/17, 2/17, 0)", "equivalent_wavevectors": 12, "frequency_cm-1": 18, "speed_km_per_s": 2.1, "lifetime_ps": 59, "percent_of_heat": 2.2}, {"branch": 3, "at": "q = (2/17, 2/17, 0)", "equivalent_wavevectors": 12, "frequency_cm-1": 33, "speed_km_per_s": 3.8, "lifetime_ps": 15, "percent_of_heat": 1.9}, {"branch": 2, "at": "q = (2/17, 0, 0)", "equivalent_wavevectors": 6, "frequency_cm-1": 13, "speed_km_per_s": 2.1, "lifetime_ps": 76, "percent_of_heat": 1.8}], "heat_capacity_weighted_anharmonic_linewidth_percent_of_frequency": 2.2, "cubic_forces_at_classical_thermal_displacements_percent_of_harmonic": 22, "four_phonon_percent_of_heat_carrying_phonons_scattering": 15, "tunnelling_percent_of_conductivity": 4}, "structure": {"cell": {"a": 6.59}, "sites": [["Tb", "4a", 0, 0, 0], ["Pt", "4c", 0.25, 0.25, 0.25], ["Sb", "4b", 0.5, 0.5, 0.5]], "relaxed_in": "r²SCAN", "starting_structure": "a calculated one from the Materials Project"}, "ground_state": {"method": "r²SCAN", "program": "our DFT code", "energy_above_hull_meV_per_atom": 0, "magnetic_order_without_4f_moments": "none"}, "notes_on_the_results": {"notes": ["The conductivity would be 18% higher without four-phonon scattering, and unchanged in the relaxation-time approximation.", "Our own correction for the longest sound waves, which phono3py's mesh samples poorly, gives 8% of the conductivity.", "The grains' walls are taken to scatter every phonon. The conductivity in grains includes 0.09 W/(m K) of tunnelling, which was calculated again with the walls' scattering added to the modes' widths.", "Tunnelling isn't calculated again for the mean values without four-phonon scattering and with one isotope of each element, but is held at 0.09 W/(m K).", "By the fitted force constants, the lowest optical mode at Γ is 123 cm⁻¹, with 54% of its kinetic energy on Pt and 38% on Sb; and the lowest mode of the waves that double the cell, at L, is 64 cm⁻¹, moving the atoms mostly across the wavevector, with 70% of its kinetic energy on Pt and 25% on Tb. A mode can be low because its atoms are heavy, so these shares needn't show which atom is held most loosely.", "A separate calculation of its harmonic spectrum, by frozen waves, found no imaginary mode at its own wavevectors.", "The remaining notes are on the crystal's structure and ground state.", "Without spin–orbit coupling, a narrow gap in r²SCAN of a compound of Sb, Te, Hg or Tl can be too wide as well as too narrow."]}, "run_times": {"this_property": ["Drawing of randomly displaced supercells: 1 s on 4 vCPUs (AMD EPYC).", "Our DFT code, r²SCAN single point, 76 runs: from 12 s (18 atoms, 48 k-points) to 84 s (30 atoms, 80 k-points) on 16 vCPUs (AMD EPYC), summing to 38 min.", "Our DFT code, r²SCAN single point, 6 runs (18 atoms, 36 k-points): 30 to 52 s each on 4 vCPUs (AMD EPYC), summing to 3.6 min.", "Our DFT code, r²SCAN DFPT permittivity and Born charges with their ground state (3 atoms, 8×8×8 k-mesh, 10×10×10 non-uniform k-mesh for the field's response in a reduced basis): 86 s on 4 vCPUs (AMD EPYC).", "phono3py and FourPhonon, phonon Boltzmann transport with three-phonon scattering and randomly sampled four-phonon processes, after a fit of force constants to given forces (3 atoms, 4,913 three-phonon q-points): 83 s on 16 vCPUs (AMD EPYC).", "Together these used 11 vCPU-hours."]}}